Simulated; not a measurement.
{"formula": "CaMg14FeO16", "space_group": "Pmmm", "property": "Bader charges", "method": {"name": "r²SCAN+U (U = 2.5 eV on Fe), with Bader's analysis of the density", "program": "our DFT code", "known_error": "In our tests on over 100 crystals, our DFT code's and VASP's mean charges of an element differed by 0.01 e in the median, and by about 0.3 e at most, in perchlorates, where our DFT code's match a calculation with all the electrons."}, "notes": ["Sites are numbered by element in the order of the structure's list, and are given only where an element's atoms differ by 0.05 e or more.", "A Bader charge is not an oxidation state: in a salt it's usually smaller, and in an alloy it also counts how the atoms share the space.", "Our own script averages the atoms' charges, and gives any maximum of the density on a bond between two like atoms of a non-metal or metalloid to those atoms.", "The remaining notes are on the crystal's structure and ground state.", "In our tests on oxides, the gap in r²SCAN with a U missed measured ones by 0.5 eV on average, and was about as often too wide as too narrow.", "r²SCAN+U can choose the wrong magnetic order, or give one to a crystal that really has none."], "caution": "The crystal's structure or ground state is in some doubt; see the notes after the results.", "structure": {"cell": {"a": 4.289, "b": 8.482, "c": 8.532}, "sites": [["Ca", "1a", 0, 0, 0], ["Mg", "1c", 0, 0, 0.5], ["Mg", "1g", 0, 0.5, 0.5], ["Mg", "2o", 0.5, 0.2558, 0], ["Mg", "2p", 0.5, 0.2513, 0.5], ["Mg", "2s", 0.5, 0, 0.2561], ["Mg", "2t", 0.5, 0.5, 0.2502], ["Mg", "4u", 0, 0.2536, 0.2552], ["Fe", "1e", 0, 0.5, 0], ["O", "1b", 0.5, 0, 0], ["O", "1d", 0.5, 0, 0.5], ["O", "1f", 0.5, 0.5, 0], ["O", "1h", 0.5, 0.5, 0.5], ["O", "2m", 0, 0.2622, 0], ["O", "2n", 0, 0.2511, 0.5], ["O", "2q", 0, 0, 0.2635], ["O", "2r", 0, 0.5, 0.2601], ["O", "4v", 0.5, 0.25, 0.2495]], "relaxed_in": "r²SCAN+U (U = 2.5 eV on Fe)", "starting_structure": "a calculated one from the Materials Project"}, "values": {"mean_charges_e": {"Ca": 1.48, "Mg": 1.74, "Fe": 1.39, "O": -1.71}, "charges_of_unlike_sites_e": {"O1": -1.64, "O2": -1.74, "O3": -1.64, "O4": -1.74, "O5": -1.63, "O6": -1.74, "O7": -1.7, "O8": -1.7, "O9": -1.75}, "mean_basin_volumes_Å3": {"Ca": 9.7, "Mg": 4.6, "Fe": 8.9, "O": 14.2}}, "ground_state": {"method": "r²SCAN+U", "program": "our DFT code", "energy_above_hull_meV_per_atom": 42, "magnetic_order": "antiferromagnetic"}, "notes_on_the_results": {"notes": ["The remaining notes are on the crystal's structure and ground state.", "The lowest calculated mixture of competing phases rests on the fitted energy of Fe, with which that metal's compounds are usually off by 0.1 eV for each of its atoms, and seldom by over 0.3. Alloys and other metal-rich compounds of Fe are left out in r²SCAN+U, and one of them might lower the mixture."]}, "run_times": {"this_property": ["Our DFT code, r²SCAN+U single point with Bader charges (64 atoms, 81 k-points, spin-polarised): 65 s on 16 vCPUs (AMD EPYC)."]}}